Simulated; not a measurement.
{"formula": "CaHfTeO6", "space_group": "P-31c", "property": "effective masses", "method": {"name": "r²SCAN without spin–orbit coupling or phonons, as the bare bands' conductivity masses, averaged over each edge's carriers at 300 K", "program": "The DFT code and BoltzTraP2 26.3.1", "known_error": "We have no test on bands as narrow as its holes', whose masses depend strongly on the functional, and whose real carriers often hop as small polarons, while in our tests the electrons' masses of 12 semiconductors were 8% off HSE06's."}, "notes": ["A carrier's mass is the harmonic mean over directions.", "The distance to the next band is the least at one k-point, among the states within 0.1 eV of the edge.", "The remaining notes are on the crystal's structure and ground state.", "The gap in r²SCAN is typically 20 to 30% too narrow, by our tests."], "structure": {"cell": {"a": 5.349, "c": 9.855}, "sites": [["Ca", "2b", 0, 0, 0], ["Hf", "2c", "1/3", "2/3", 0.25], ["Te", "2d", "2/3", "1/3", 0.25], ["O", "12i", 0.0223, 0.3794, 0.641]], "relaxed_in": "r²SCAN", "starting_structure": "a calculated one from the Alexandria database"}, "values": {"electron_mass_mₑ": 0.72, "electron_masses_by_direction_mₑ": {"in the ab plane": 0.56, "along c": 1.8}, "electron_density_of_states_mass_mₑ": 0.77, "effective_density_of_conduction_states_at_300_K_per_cm3": 1.7e+19, "conduction_bottom_at": "Γ", "distance_to_the_next_conduction_band_eV": 0.09, "hole_mass_mₑ": 6.7, "hole_masses_by_direction_mₑ": {"in the ab plane": 5.5, "along c": 12}, "hole_density_of_states_mass_mₑ": 13, "effective_density_of_valence_states_at_300_K_per_cm3": 1.2e+21, "valence_top_at": "M", "distance_to_the_next_valence_band_eV": 0.0}, "ground_state": {"method": "r²SCAN", "program": "dft", "energy_above_hull_meV_per_atom": 27, "magnetic_order": "none"}, "run_times": {"this_property": ["r²SCAN single point with band energies (18 atoms, 48 k-points, bands at 40 k-points): 21 s on 4 vCPUs (AMD EPYC).", "r²SCAN single point with band energies, 4 runs (18 atoms, 48 k-points): from 19 s to 64 s (both of those: bands at 320 k-points) on 16 vCPUs (AMD EPYC), summing to 2.1 min.", "BoltzTraP2, band interpolation and Boltzmann transport (18 atoms, 8 bands, 293 irreducible k-points): 10 s on 4 vCPUs (AMD EPYC).", "Together these used 35 vCPU-minutes."]}}